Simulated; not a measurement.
{"material": "amorphous Al₆₂Y₁₅Zr₁₃La₁₀ oxide", "nominal_atomic_percent": {"Al": 24.17, "La": 3.9, "O": 61.01, "Y": 5.85, "Zr": 5.07}, "how_its_cells_were_made": "The learned potential PET-MAD-S 1.6 cooled 6 melts of about 100 atoms (starting temperature 2900 to 3600 K) at 64 to 78 K/ps, with its pressure corrected to DFT's, to 45% of their starting temperature, and then to 300 K in a few ps. VASP, in r²SCAN+rVV10 without spin, then relaxed each glass's atoms and volume at 0 K. Springs kept the hot anions from pairing. So fast a quench leaves more disorder than a real glass has, and the composition may really crystallise or unmix.", "cells": 6, "density": {"method": "The volume that VASP's r²SCAN+rVV10 gave after the learned potential's quench.", "known_error": "It was 4% from the measured density (root mean square) in 45 oxide glasses and dense films.", "g_per_cm3": 4.14}, "thermal_conductivity": {"method": "Calculated by the harmonic theory of Allen and Feldman, in r²SCAN+rVV10 without spin, by our plane-wave PAW DFT code. That relaxed each cell's atoms again at its volume, to 0.003 eV/Å, and found its force constants by perturbation theory, at 500 eV and Γ. They were interpolated to 4×4×4 wavevectors, with the long-ranged forces of the Born charges. A mode's diffusivity sums its couplings to the others by the heat flux, and we gave that sum's delta function a Gaussian's standard deviation of 1.3 meV, which is four spacings of the lower half of the modes. The modes have Bose–Einstein statistics, and the structure is frozen at every temperature. Anharmonicity, the long free paths of sound waves, any electrons' heat and a film's interfaces are left out.", "known_error": "It usually reads low, and it failed its check on films. For about 55 bulk oxide glasses at room temperature, it gave a median 0.8 of the measured value, and 0.65 to 1.1 for eight in ten. About a quarter of those were measured as diffusivities, which we multiplied by our own heat capacities. For 19 oxide and nitride films the median was 0.8 too, but that range was 0.5 to 1.6, and it predicted the changes between one laboratory's films no better than assuming none. In–Zn and In–Ga–Zn oxides read 0.45 to 0.75, and no oxide of Hf or Zr could be checked. Other temperatures are nearly unchecked, and the cold values can be much lower still, as Si₃N₄'s was at 100 K.", "numerical_tests": "In tests on three to fourteen oxide cells each, other k-points, a higher cutoff or HSE06 moved the value at 300 K by under 2%. Twice the atoms moved Al₂O₃'s by 2%, and SiO₂'s by −1 ± 8%. VASP's force constants, with our own sum, agreed within 3% in two cells.", "cautions": ["Some of these results are doubtful; see the notes after them."], "at_300_k_w_per_m_k": 0.976, "its_standard_error_over_the_cells": 0.01, "by_cell_at_300_k_w_per_m_k": {"1": 0.932, "2": 0.986, "3": 1.01, "4": 0.967, "5": 0.989, "6": 0.968}, "thermal_diffusivity_at_300_k_mm2_per_s": 0.426, "by_temperature_w_per_m_k": {"100 K": 0.447, "150 K": 0.646, "200 K": 0.792, "250 K": 0.898, "300 K": 0.976, "400 K": 1.08, "500 K": 1.13, "600 K": 1.17}, "notes_on_the_results": {"cautions": ["In cells 2 and 4, some interpolated modes away from Γ are imaginary, and are left out."]}}, "minimum_thermal_conductivity": {"method": "Cahill and Pohl's formula, for comparison, with the speeds of sound from Voigt's averages of VASP's r²SCAN+rVV10 elastic constants. For those a learned potential proposed how the ions follow a strain.", "known_error": "For about 75 oxides and nitrides, the value at 300 K was a median 1.0 times the measured one, and 0.7 to 1.6 for eight in ten. Such cells' Young's moduli average about a fifth under the measured ones, so the speeds are probably a tenth low.", "longitudinal_and_transverse_speeds_km_per_s": [6.12, 3.25], "at_300_k_w_per_m_k": 1.1, "at_high_temperature_w_per_m_k": 1.3}, "thermodynamics": {"method": "Our harmonic sums over the same r²SCAN+rVV10 modes of our DFT code, at constant volume.", "known_error": "They weren't checked against measurements. They leave out anharmonicity, expansion, the glass transition and the configurational entropy.", "heat_capacity_j_per_g_k": {"100 K": 0.202, "150 K": 0.32, "200 K": 0.417, "250 K": 0.494, "300 K": 0.553, "400 K": 0.633, "500 K": 0.68, "600 K": 0.71}, "vibrational_entropy_at_300_k_j_per_k_and_mole_of_atoms": 16.8, "zero_point_energy_mev_per_atom": 79.1}, "vibrations": {"method": "Our sums over the same harmonic r²SCAN+rVV10 modes and Allen–Feldman diffusivities of our DFT code, with the cells pooled. A participation ratio is 1 where all atoms share a mode's energy equally.", "known_error": "They weren't checked against measurements. In four cells of various glasses, VASP's wavenumbers agreed within about 5 cm⁻¹ (root mean square). So small a cell describes the lowest band poorly, and overstates a localised mode's participation ratio.", "columns": ["per cent of the modes", "their mean diffusivity in mm²/s", "per cent of the conductivity at 300 K", "their mean participation ratio at Γ", "per cent of the infrared intensity at Γ, by the Born charges of every cell"], "by_wavenumber_per_cm": {"0 to 100": [6.0, 0.739, 14.8, 0.18, 1.1], "100 to 200": [15.2, 0.518, 25.2, 0.35, 4.8], "200 to 300": [16.0, 0.449, 21.4, 0.46, 9.8], "300 to 400": [14.2, 0.399, 15.1, 0.46, 12.2], "400 to 500": [12.3, 0.347, 9.9, 0.39, 15.1], "500 to 600": [9.8, 0.305, 5.8, 0.34, 14.2], "600 to 700": [8.5, 0.247, 3.3, 0.29, 15.2], "700 to 800": [9.0, 0.219, 2.5, 0.22, 15.7], "800 to 900": [7.0, 0.235, 1.6, 0.16, 9.2], "900 to 1000": [1.7, 0.187, 0.3, 0.07, 2.5], "1000 to 1100": [0.2, 0.008, 0.0, 0.02, 0.2]}}, "dielectric_response": {"method": "Perturbation theory in r²SCAN+rVV10 by our DFT code, on a shifted 2×2×2 mesh, with the ions' part from the harmonic modes at Γ. One soft mode can dominate that part in a cell, so these are medians over every cell.", "known_error": "These weren't themselves checked against measurements. In 356 oxide cells both constants were a median 2% above those of a method in VASP, whose static constant erred by about 25% against measured oxides. That one was 1.6 to 1.8 times too high for five of nine films with much La or Zr, and only 0.4 to 0.6 of the four highest measured constants, those of Nb₂O₅, SrTa₂O₆, LaLuO₃ and a bismuth borate.", "electronic_dielectric_constant": 3.32, "static_dielectric_constant": 13.4, "mean_born_charges_e": {"Al": 2.74, "La": 4.02, "O": -2.07, "Y": 3.64, "Zr": 4.6}}, "run_times": ["r²SCAN+rVV10 relaxation, perturbation theory with a field and Allen–Feldman sums in our DFT code, 6 runs (100 atoms): 343 to 557 s each on 16 vCPUs (AMD EPYC)."]}